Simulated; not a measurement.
{"formula": "WMn2B4", "space_group": "Immm", "property": "surface energy and work function", "of": {"face": "(0 1 1)", "termination": "B, with B at 0.23 Å and Mn at 0.73 Å beneath it as cut"}, "method": {"name": "r²SCAN on a slab", "program": "dft", "known_error": "In our r²SCAN tests on four faces of Fe and Ni, work functions were 0.25 to 1.0 eV too low, and Fe's mean surface energy matched measurement; other magnets' are untested."}, "notes": ["The slab was started in the crystal's magnetic order, and no other was tried at the face.", "The surface stress is rough: in our test on one face of a metal, it went from 0.8 to 1.9 N/m with the mesh and the thickness.", "The moments are sizes, for each element's outermost atoms, however deep those lie. Each is within a sphere whose radius is about 0.4 of its atom's shortest bond, so a change in that bond at the face changes the value by that alone.", "The cut breaks 30.2 Mn–B (2.14 to 2.22 Å), 30.2 W–B (2.34 to 2.43 Å), 10.1 Mn–Mn (2.70 Å), 5.0 B–B (1.83 Å) and 5.0 W–W (3.09 Å) bonds per nm², for the two new faces together.", "The slab is bare and stoichiometric. A learned potential (PET-OMat) chose its cut and starting positions, from which r²SCAN relaxed it. A reconstruction may have been missed, and no other thickness was tried.", "The values leave out spin–orbit coupling.", "The remaining notes are on the crystal's structure and ground state.", "r²SCAN can give a metal moments that are too large, or that the real one lacks, and can choose the wrong order."], "values": {"surface_energy_J_per_m2": 2.78, "work_function_eV": 4.86, "tensile_surface_stress_averaged_over_directions_N_per_m": 1.3, "outer_atoms_move_out_from_slab_middle_A": {"B": -0.09}, "moment_within_spheres_of_topmost_atoms_μB": {"Mn": 3.43}, "their_moment_within_spheres_in_the_crystal_μB": {"Mn": 2.16}}, "structure": {"cell": {"a": 3.008, "b": 3.087, "c": 12.868}, "sites": [["W", "2a", 0, 0, 0], ["Mn", "4j", 0.5, 0, 0.1866], ["B", "4i", 0, 0, 0.4287], ["B", "4j", 0.5, 0, 0.3539]], "relaxed_in": "r²SCAN", "starting_structure": "a calculated one from the Materials Project", "slab": {"atoms": 28, "thickness_A": 12.0, "surface_cell": {"a": 3.01, "b": 6.79, "gamma": 77.2}}}, "ground_state": {"method": "r²SCAN", "program": "dft", "energy_above_hull_meV_per_atom": 37, "magnetic_order": "ferromagnetic"}, "notes_on_the_results": {"notes": ["Another cut of this face gives 2.86 J/m²."]}, "run_times": {"this_property": ["The learned potential PET-OMat, first guess at the structure, which DFT may not use (7 atoms): 8 s on 4 vCPUs (AMD EPYC).", "The learned potential PET-OMat, screening and relaxations of candidate slabs, 3 runs (at most 96 atoms): from 33 s (1 face) to 2.3 min (14 faces) on 16 vCPUs, summing to 3.8 min.", "r²SCAN relaxation in a fixed cell (35 atoms, 54 k-points, spin-polarised, cell with vacuum, 6 steps): 6 s on one H100 GPU.", "r²SCAN relaxation in a fixed cell, 3 runs (spin-polarised, cell with vacuum): from 20 s (14 atoms, 144 k-points, 6 steps) to 2.1 min (56 atoms, 36 k-points, 6 steps) on 16 vCPUs (AMD EPYC), summing to 3.5 min.", "r²SCAN single point (35 atoms, 104 k-points, spin-polarised, cell with vacuum): 5 s on one H100 GPU.", "r²SCAN single point (7 atoms, 3,328 k-points, spin-polarised): 1.7 min on 4 vCPUs (Intel Xeon 6975P-C).", "r²SCAN single point, 6 runs (spin-polarised): from 23 s (14 atoms, 324 k-points, cell with vacuum) to 2.6 min (56 atoms, 90 k-points, cell with vacuum) on 16 vCPUs (AMD EPYC), summing to 6.1 min.", "Together these used 3.7 vCPU-hours and 11 s of an H100.", "These runs were for 4 cuts of its faces together."]}}